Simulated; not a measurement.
{"formula": "KGaCr2O8", "space_group": "C2/m", "property": "infrared spectrum", "method": {"name": "r²SCAN, from the harmonic vibrations at Γ and the Born charges", "program": "dft", "known_error": "In our tests of r²SCAN on 200 measured infrared and Raman lines of 41 crystals, half of the frequencies were within 1.6% and nine in ten within 7%, soft ones worst, but no intensity was compared with a measurement."}, "notes": ["By symmetry, the optical modes are 9Ag + 6Bg, seen in Raman spectra alone; and 7Au + 11Bu, seen in infrared spectra alone.", "Only a few kinds of bond are examined in naming a mode's motion, so it may also stretch others.", "The lines are at their harmonic, transverse frequencies. Stability away from Γ wasn't calculated. Intensities are areas, averaged over directions and for a mole of the formula as it's written. A relative one has the largest as 100, and is null where symmetry forbids the line. Brackets give the direction of the field that is absorbed. Only the main shares of the kinetic energy are given.", "The remaining notes are on the crystal's structure and ground state.", "In a chromate or an alkali metal's vanadate, the gap in r²SCAN can be too wide, as four were by 15 to 23% in our tests."], "structure": {"cell": {"a": 8.53, "b": 5.441, "c": 7.676, "beta": 95.2}, "sites": [["K", "2a", 0, 0, 0], ["Ga", "2c", 0, 0, 0.5], ["Cr", "4i", 0.3757, 0, 0.7038], ["O", "4i", 0.2288, 0, 0.552], ["O", "4i", 0.3165, 0, 0.8951], ["O", "8j", 0.0162, 0.2485, 0.3181]], "relaxed_in": "r²SCAN", "starting_structure": "a calculated one from the Materials Cloud three-dimensional crystals database, as copied in the data set Massive Atomic Diversity"}, "values": {"infrared_active_lines": 18, "strongest_line_cm-1": 860, "its_intensity_km_per_mol": 2572, "total_intensity_km_per_mol": 7784, "highest_polar_longitudinal_frequency_cm-1": 1048, "lines": [{"frequency_cm-1": 73, "symmetry": "Bu (⊥ b)", "relative_intensity": 0, "raman_active": false, "kinetic_energy": "K 85%"}, {"frequency_cm-1": 81, "symmetry": "Au (∥ b)", "relative_intensity": 0, "raman_active": false, "kinetic_energy": "K 76%, O 18%"}, {"frequency_cm-1": 93, "symmetry": "Bg", "relative_intensity": null, "raman_active": true, "kinetic_energy": "O 100%", "motion": "turns CrO₄ groups"}, {"frequency_cm-1": 119, "symmetry": "Ag", "relative_intensity": null, "raman_active": true, "kinetic_energy": "O 65%, Cr 35%", "motion": "shifts CrO₄ groups"}, {"frequency_cm-1": 130, "symmetry": "Bu (⊥ b)", "relative_intensity": 3, "raman_active": false, "kinetic_energy": "O 57%, K 27%"}, {"frequency_cm-1": 137, "symmetry": "Bg", "relative_intensity": null, "raman_active": true, "kinetic_energy": "O 57%, Cr 43%", "motion": "shifts CrO₄ groups"}, {"frequency_cm-1": 142, "symmetry": "Au (∥ b)", "relative_intensity": 0, "raman_active": false, "kinetic_energy": "O 83%", "motion": "turns CrO₄ groups"}, {"frequency_cm-1": 144, "symmetry": "Ag", "relative_intensity": null, "raman_active": true, "kinetic_energy": "O 59%, Cr 41%", "motion": "shifts CrO₄ groups"}, {"frequency_cm-1": 176, "symmetry": "Bu (⊥ b)", "relative_intensity": 1, "raman_active": false, "kinetic_energy": "K 64%, O 25%"}, {"frequency_cm-1": 195, "symmetry": "Au (∥ b)", "relative_intensity": 17, "raman_active": false, "kinetic_energy": "O 59%, Ga 33%"}, {"frequency_cm-1": 203, "symmetry": "Bg", "relative_intensity": null, "raman_active": true, "kinetic_energy": "O 100%", "motion": "turns CrO₄ groups"}, {"frequency_cm-1": 220, "symmetry": "Bu (⊥ b)", "relative_intensity": 16, "raman_active": false, "kinetic_energy": "Ga 69%, O 18%"}, {"frequency_cm-1": 255, "symmetry": "Au (∥ b)", "relative_intensity": 8, "raman_active": false, "kinetic_energy": "O 70%, Ga 28%"}, {"frequency_cm-1": 286, "symmetry": "Ag", "relative_intensity": null, "raman_active": true, "kinetic_energy": "O 70%, Cr 30%"}, {"frequency_cm-1": 318, "symmetry": "Bu (⊥ b)", "relative_intensity": 6, "raman_active": false, "kinetic_energy": "Ga 49%, O 36%"}, {"frequency_cm-1": 359, "symmetry": "Bu (⊥ b)", "relative_intensity": 1, "raman_active": false, "kinetic_energy": "O 89%", "motion": "bends CrO₄ groups"}, {"frequency_cm-1": 368, "symmetry": "Au (∥ b)", "relative_intensity": 2, "raman_active": false, "kinetic_energy": "O 86%", "motion": "bends CrO₄ groups"}, {"frequency_cm-1": 377, "symmetry": "Ag", "relative_intensity": null, "raman_active": true, "kinetic_energy": "O 97%", "motion": "bends CrO₄ groups"}, {"frequency_cm-1": 401, "symmetry": "Ag", "relative_intensity": null, "raman_active": true, "kinetic_energy": "O 81%, Cr 19%", "motion": "bends CrO₄ groups"}, {"frequency_cm-1": 403, "symmetry": "Bg", "relative_intensity": null, "raman_active": true, "kinetic_energy": "O 98%", "motion": "bends CrO₄ groups"}, {"frequency_cm-1": 407, "symmetry": "Bu (⊥ b)", "relative_intensity": 4, "raman_active": false, "kinetic_energy": "O 82%, Cr 16%", "motion": "bends CrO₄ groups"}, {"frequency_cm-1": 413, "symmetry": "Bg", "relative_intensity": null, "raman_active": true, "kinetic_energy": "O 81%, Cr 19%", "motion": "bends CrO₄ groups"}, {"frequency_cm-1": 443, "symmetry": "Ag", "relative_intensity": null, "raman_active": true, "kinetic_energy": "O 91%", "motion": "bends CrO₄ groups"}, {"frequency_cm-1": 460, "symmetry": "Au (∥ b)", "relative_intensity": 2, "raman_active": false, "kinetic_energy": "O 79%", "motion": "bends CrO₄ groups"}, {"frequency_cm-1": 468, "symmetry": "Bu (⊥ b)", "relative_intensity": 5, "raman_active": false, "kinetic_energy": "O 76%, Cr 16%", "motion": "bends CrO₄ groups"}, {"frequency_cm-1": 814, "symmetry": "Bg", "relative_intensity": null, "raman_active": true, "kinetic_energy": "O 63%, Cr 37%", "motion": "stretches Cr–O antisymmetrically"}, {"frequency_cm-1": 860, "symmetry": "Au (∥ b)", "relative_intensity": 100, "raman_active": false, "kinetic_energy": "O 66%, Cr 33%", "motion": "stretches Cr–O antisymmetrically"}, {"frequency_cm-1": 866, "symmetry": "Ag", "relative_intensity": null, "raman_active": true, "kinetic_energy": "O 69%, Cr 31%", "motion": "stretches Cr–O antisymmetrically"}, {"frequency_cm-1": 885, "symmetry": "Bu (⊥ b)", "relative_intensity": 54, "raman_active": false, "kinetic_energy": "O 79%, Cr 20%", "motion": "stretches Cr–O"}, {"frequency_cm-1": 960, "symmetry": "Bu (⊥ b)", "relative_intensity": 45, "raman_active": false, "kinetic_energy": "O 82%, Cr 18%", "motion": "stretches Cr–O"}, {"frequency_cm-1": 967, "symmetry": "Ag", "relative_intensity": null, "raman_active": true, "kinetic_energy": "O 97%", "motion": "stretches Cr–O"}, {"frequency_cm-1": 992, "symmetry": "Bu (⊥ b)", "relative_intensity": 35, "raman_active": false, "kinetic_energy": "O 76%, Cr 24%", "motion": "stretches Cr–O"}, {"frequency_cm-1": 1041, "symmetry": "Ag", "relative_intensity": null, "raman_active": true, "kinetic_energy": "O 69%, Cr 31%", "motion": "stretches Cr–O antisymmetrically"}]}, "ground_state": {"method": "r²SCAN", "program": "dft", "energy_above_hull_meV_per_atom": 0, "magnetic_order": "none"}, "notes_on_the_results": {"notes": ["The Born charges, as means over directions and each element's atoms, are 1.30 for K, 4.25 for Ga, 3.24 for Cr and −1.50 for O. A line's dipole needn't follow from the mean Born charges, since their principal values run from 2.89 to 5.22 for Ga and from −3.61 to −0.45 for O."]}, "run_times": {"this_property": ["r²SCAN DFPT Γ-point phonons, permittivity and Born charges with their ground state (12 atoms, 96 k-points, further k-points of its own for the field's response): 33 s on 16 vCPUs (Intel Xeon)."]}}